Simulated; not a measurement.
{"formula": "WNiB", "space_group": "Pnma", "property": "electric field gradients and quadrupole couplings", "method": {"name": "r²SCAN", "program": "our DFT code", "known_error": "In our tests on 74 crystals, 83 quadrupole couplings of various elements lay typically 10% from the measured ones, and within 25% four times in five, though small ones can be far off."}, "notes": ["The gradients are for atoms at rest. Vzz is the tensor's principal value of largest size. A coupling is the size of eQVzz/h, for the isotope's tabulated quadrupole moment Q (Stone, IAEA, INDC(NDS)-0833, 2021).", "Spin–orbit coupling is left out, which can move the gradients at and beside W. In our tests it moved some heavy elements' by next to nothing, and Bi's in Bi₂Se₃ by over half.", "The gradient at Ni is less sure than the known error says. In our repeats of gradients over 0.3 × 10²¹ V/m² that passed our other checks, our DFT code's and VASP's sizes differed by over a quarter at 17 of 48 sites of Ni and 12 of 44 of Ir, against 4% of all others.", "We haven't compared a gradient at W with measurement, so the known error doesn't cover it."], "caution": "Some of these results are doubtful; see the notes after them.", "structure": {"cell": {"a": 5.706, "b": 3.254, "c": 6.606}, "sites": [["W", "4c", 0.0285, 0.25, 0.1695], ["Ni", "4c", 0.1454, 0.25, 0.5581], ["B", "4c", 0.2708, 0.25, 0.87]], "relaxed_in": "r²SCAN", "starting_structure": "a calculated one from the Alexandria database"}, "values": {"sites": {"W": {"Vzz_1e21_V_per_m2": -9.17, "asymmetry": 0.49}, "Ni": {"Vzz_1e21_V_per_m2": 2.85, "asymmetry": 0.26, "isotope": "61Ni", "quadrupole_coupling_size_MHz": 11.2, "highest_NQR_line_MHz": 5.65}, "B": {"Vzz_1e21_V_per_m2": 0.38, "asymmetry": 0.39, "Vzz_axis": "at 52° to its shortest bond (to Ni)", "isotope": "11B", "quadrupole_coupling_size_MHz": 0.37, "highest_NQR_line_MHz": 0.19}}}, "ground_state": {"method": "r²SCAN", "program": "our DFT code", "energy_above_hull_meV_per_atom": 14, "magnetic_order": "none"}, "notes_on_the_results": {"notes": ["By Löwdin's projections, B's p orbital along the axis of Vzz holds 0.95 electrons, and the two across it 0.98 each on average. These counts move charge from anions to cations, so they compare only between sites with like neighbours, and to about 0.03 electron. In our tests an imbalance of under 0.2 electron followed the gradient poorly.", "At W and Ni, a coarser mesh of k-points may change the gradient by up to a quarter, or by 0.04 × 10²¹ V/m² where it is small."]}, "run_times": {"this_property": ["Our DFT code, r²SCAN single point with electric field gradients (12 atoms, 1,456 k-points): 18 s on 16 vCPUs (AMD EPYC).", "Our DFT code, r²SCAN single point with electric field gradients (12 atoms, 720 k-points): 38 s on 4 vCPUs (AMD EPYC).", "Our DFT code, r²SCAN single point (12 atoms, 720 k-points): 49 s on 4 vCPUs (AMD EPYC).", "Together these used 11 vCPU-minutes."]}}